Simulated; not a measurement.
{"formula": "MgAl2Se4", "space_group": "I-42m", "property": "effective masses", "method": {"name": "r²SCAN+rVV10 without spin–orbit coupling or phonons, as the bare bands' conductivity masses, averaged over each edge's carriers at 300 K", "program": "The DFT code and BoltzTraP2 26.3.1", "known_error": "In our tests against HSE06 with spin–orbit coupling, r²SCAN's mean masses were 8% off for the electrons of 12 semiconductors and 13% off for the holes of nine, which were mostly too light."}, "notes": ["A carrier's mass is the harmonic mean over directions.", "The distance to the next band is the least at one k-point, among the states within 0.1 eV of the edge.", "Coordinates of k are in the reciprocal axes of the conventional cell.", "The remaining notes are on the crystal's structure and ground state.", "The gap in r²SCAN+rVV10 is typically 20 to 30% too narrow, by our tests."], "caution": "Some of these results are doubtful; see the notes after them.", "values": {"electron_mass_mₑ": 0.24, "electron_masses_by_direction_mₑ": {"in the ab plane": 0.23, "along c": 0.26}, "electron_density_of_states_mass_mₑ": 0.22, "effective_density_of_conduction_states_at_300_K_per_cm3": 2.7e+18, "conduction_bottom_at": "Γ", "distance_to_the_next_conduction_band_eV": 0.11, "hole_mass_mₑ": 1.1, "hole_masses_by_direction_mₑ": {"in the ab plane": 0.74, "along c": 7.9}, "hole_density_of_states_mass_mₑ": 7.0, "effective_density_of_valence_states_at_300_K_per_cm3": 4.6e+20, "valence_top_at": "near k = (0.33, 0.33, 0)", "distance_to_the_next_valence_band_eV": 0.0}, "structure": {"cell": {"a": 5.442, "c": 11.75}, "sites": [["Mg", "2a", 0, 0, 0], ["Al", "4d", 0, 0.5, 0.25], ["Se", "8i", 0.231, 0.231, 0.3725]], "relaxed_in": "r²SCAN+rVV10", "starting_structure": "a calculated one from the Alexandria database"}, "ground_state": {"method": "r²SCAN+rVV10", "program": "dft", "energy_above_hull_meV_per_atom": 18, "magnetic_order": "none"}, "notes_on_the_results": {"notes": ["With spin–orbit coupling the valence top is at Γ, so the holes' masses may differ from these.", "The remaining notes are on the crystal's structure and ground state.", "The crystal lies 18 meV per atom above another structure of this formula, one built by analogy with a form of ZnAl₂Se₄, in space group I-4."]}, "run_times": {"this_property": ["r²SCAN+rVV10 single point with band energies, 2 runs (7 atoms, 75 k-points): 5 s (bands at 1 k-point) and 7 s (bands at 38 k-points) on 4 vCPUs (AMD EPYC).", "r²SCAN+rVV10 single point with band energies, 5 runs (7 atoms, 75 k-points): from 9 s (bands at 261 k-points) to 15 s (bands at 320 k-points) on 16 vCPUs, summing to 56 s.", "BoltzTraP2, band interpolation and Boltzmann transport (7 atoms, 4 bands, 705 irreducible k-points): 21 s on 4 vCPUs (AMD EPYC).", "Together these used 17 vCPU-minutes."]}}